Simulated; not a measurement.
{"material": "amorphous Zr₀.₉Sc₀.₁O₁.₁₉N₀.₅₁ on GaN", "family": "amorphous insulators on GaN and silicon carbide", "design": {"channel": "GaN", "host": "Zr", "guest": "Sc", "share": 0.1, "nitrogen": 0.3}, "what": "one periodic stack of amorphous Zr₀.₉Sc₀.₁O₁.₁₉N₀.₅₁ and GaN(0001), with two interfaces", "formula": "Ga120Sc4Zr36H18N142O54", "method": "Quenched from the melt with the learned potential PET-MAD, and partly relaxed in r²SCAN with the channel's inner planes held. The barriers use this stack's line-up, HSE06 edges for the channel, and dielectric-dependent PBE0 edges for the vibrating glass. The channel is two mirrored halves, whose backs are capped with hydrogen and face each other across a gap.", "check_against_measurements": {"summary": "Barriers for holes were compared with 18 photoemission values from three groups, mostly of simple oxides on GaN. A change of insulator within one group's values was 0.63 eV off, against 1.03 eV for predicting no change, but among the metal oxides alone it was hardly better than predicting no change. Barriers for electrons failed the same check (1.6 eV off, no better than no change), and oxynitrides, the interface's own dipole and the other properties are unchecked.", "properties": {"barrier for holes": {"bar": "missed, with an error in a change of 0.63 eV, where 0.5 was allowed and predicting no change gives 1.03", "least_change_taken_as_resolved": "0.65 eV"}}, "failed": {"barrier for electrons": "an error in a change of 1.63 eV, against a bar of 0.50 and 1.60 for predicting no change"}}, "known_limit": "Against 12 measured cases on GaN and SiC, ten of this method's conduction edges were within about 0.8 eV, as often high as low. MgO's was about 3 eV too low, and that of an oxide of Al and Ti 1.5 eV too high. So a change in the barrier for electrons between insulators was no better than predicting none.", "caveats": ["By our own rule, a cell is partly crystallised if its cations' strongest Bragg peak is over half a perfect crystal's. Glassy ones have 0.15 to 0.4 of it, and some lie between.", "The hybrid's gaps of these glasses can miss those of real films by about 2 eV either way. Silica's is 9.9 eV against a measured 8.9 (Afanas'ev and Stesmans, 2000), and MgO's barriers on GaN are 2.3 eV for holes and 0.1 for electrons, against a measured 1.2 and 2.8 (Supardan and colleagues, 2019)."], "against_photoemission": "This very pair wasn't compared. In the check's ZrO₂ on GaN, the insulator's conduction edge over the channel's valence edge is 0.32 eV below one group's measured value, and the barrier for holes is 0.75 eV above one group's measured value. Nitrogen moves the valence edge, and this design may miss by another amount.", "quench_ps": 13.8, "partly_crystallised": false, "strongest_bragg_peak_of_the_cations": 0.461, "barriers_ev": {"electrons": 0.63, "holes": 0.091}, "r2scan_gap_at_one_k_point_ev": 1.834, "largest_force_left_ev_angstrom": 0.073, "structure_from_learned_potential": {"lattice_angstrom": [[9.567, 5.524, 0.0], [-9.567, 5.524, 0.0], [0.0, 0.0, 45.06]], "sites_fractional": [["Ga", 0.9997, 0.4999, 0.6221], ["Ga", 0.1676, 0.8313, 0.6198], ["Ga", 1.0, 0.0058, 0.6231], ["Ga", 0.1678, 0.3353, 0.6232], ["Ga", 0.3348, 0.6673, 0.6228], ["Ga", 0.3322, 0.1669, 0.6233], ["Ga", 0.5038, 0.5028, 0.6218], ["Ga", 0.6685, 0.8374, 0.6256], ["Ga", 0.4985, 0.0036, 0.6251], ["Ga", 0.6692, 0.3386, 0.622], ["Ga", 0.8364, 0.6692, 0.6247], ["Ga", 0.8299, 0.1657, 0.6208], ["N", 0.1691, 0.6644, 0.6076], ["N", 0.3344, 0.0015, 0.6083], ["N", 0.1684, 0.1706, 0.6087], ["N", 0.3345, 0.5003, 0.609], ["N", 0.5015, 0.8369, 0.6101], ["N", 0.4995, 0.3338, 0.6089], ["N", 0.6699, 0.6718, 0.6098], ["N", 0.8294, 0.999, 0.608], ["N", 0.6635, 0.1682, 0.6086], ["N", 0.8345, 0.5039, 0.6081], ["N", 0.0007, 0.8368, 0.609], ["N", 0.0008, 0.3328, 0.6088], ["Ga", 0.1673, 0.666, 0.5645], ["Ga", 0.3344, 0.0007, 0.5651], ["Ga", 0.167, 0.1671, 0.5653], ["Ga", 0.3332, 0.4999, 0.5652], ["Ga", 0.501, 0.8344, 0.566], ["Ga", 0.4997, 0.3329, 0.5652], ["Ga", 0.6679, 0.6683, 0.5658], ["Ga", 0.8323, 0.999, 0.565], ["Ga", 0.6655, 0.1664, 0.5651], ["Ga", 0.8334, 0.5009, 0.565], ["Ga", 0.9994, 0.8337, 0.5654], ["Ga", 0.0005, 0.3333, 0.5651], ["N", 0.0, 0.5, 0.5508], ["N", 0.1667, 0.8333, 0.5508], ["N", 0.0, 0.0, 0.5508], ["N", 0.1667, 0.3333, 0.5508], ["N", 0.3333, 0.6667, 0.5508], ["N", 0.3333, 0.1667, 0.5508], ["N", 0.5, 0.5, 0.5508], ["N", 0.6667, 0.8333, 0.5508], ["N", 0.5, 0.0, 0.5508], ["N", 0.6667, 0.3333, 0.5508], ["N", 0.8333, 0.6667, 0.5508], ["N", 0.8333, 0.1667, 0.5508], ["Ga", 0.0, 0.5, 0.5074], ["Ga", 0.1667, 0.8333, 0.5074], ["Ga", 0.0, 0.0, 0.5074], ["Ga", 0.1667, 0.3333, 0.5074], ["Ga", 0.3333, 0.6667, 0.5074], ["Ga", 0.3333, 0.1667, 0.5074], ["Ga", 0.5, 0.5, 0.5074], ["Ga", 0.6667, 0.8333, 0.5074], ["Ga", 0.5, 0.0, 0.5074], ["Ga", 0.6667, 0.3333, 0.5074], ["Ga", 0.8333, 0.6667, 0.5074], ["Ga", 0.8333, 0.1667, 0.5074], ["N", 0.1667, 0.6667, 0.4932], ["N", 0.3333, 1.0, 0.4932], ["N", 0.1667, 0.1667, 0.4932], ["N", 0.3333, 0.5, 0.4932], ["N", 0.5, 0.8333, 0.4932], ["N", 0.5, 0.3333, 0.4932], ["N", 0.6667, 0.6667, 0.4932], ["N", 0.8333, 1.0, 0.4932], ["N", 0.6667, 0.1667, 0.4932], ["N", 0.8333, 0.5, 0.4932], ["N", 0.0, 0.8333, 0.4932], ["N", 1.0, 0.3333, 0.4932], ["Ga", 0.1667, 0.6667, 0.4498], ["Ga", 0.3333, 1.0, 0.4498], ["Ga", 0.1667, 0.1667, 0.4498], ["Ga", 0.3333, 0.5, 0.4498], ["Ga", 0.5, 0.8333, 0.4498], ["Ga", 0.5, 0.3333, 0.4498], ["Ga", 0.6667, 0.6667, 0.4498], ["Ga", 0.8333, 1.0, 0.4498], ["Ga", 0.6667, 0.1667, 0.4498], ["Ga", 0.8333, 0.5, 0.4498], ["Ga", 0.0, 0.8333, 0.4498], ["Ga", 1.0, 0.3333, 0.4498], ["N", 0.0, 0.5, 0.4356], ["N", 0.1667, 0.8333, 0.4356], ["N", 0.0, 0.0, 0.4356], ["N", 0.1667, 0.3333, 0.4356], ["N", 0.3333, 0.6667, 0.4356], ["N", 0.3333, 0.1667, 0.4356], ["N", 0.5, 0.5, 0.4356], ["N", 0.6667, 0.8333, 0.4356], ["N", 0.5, 0.0, 0.4356], ["N", 0.6667, 0.3333, 0.4356], ["N", 0.8333, 0.6667, 0.4356], ["N", 0.8333, 0.1667, 0.4356], ["Ga", 0.0, 0.5, 0.3921], ["Ga", 0.1667, 0.8333, 0.3921], ["Ga", 0.0, 0.0, 0.3921], ["Ga", 0.1667, 0.3333, 0.3921], ["Ga", 0.3333, 0.6667, 0.3921], ["Ga", 0.3333, 0.1667, 0.3921], ["Ga", 0.5, 0.5, 0.3921], ["Ga", 0.6667, 0.8333, 0.3921], ["Ga", 0.5, 0.0, 0.3921], ["Ga", 0.6667, 0.3333, 0.3921], ["Ga", 0.8333, 0.6667, 0.3921], ["Ga", 0.8333, 0.1667, 0.3921], ["N", 0.1667, 0.6667, 0.3779], ["N", 0.3333, 1.0, 0.3779], ["N", 0.1667, 0.1667, 0.3779], ["N", 0.3333, 0.5, 0.3779], ["N", 0.5, 0.8333, 0.3779], ["N", 0.5, 0.3333, 0.3779], ["N", 0.6667, 0.6667, 0.3779], ["N", 0.8333, 1.0, 0.3779], ["N", 0.6667, 0.1667, 0.3779], ["N", 0.8333, 0.5, 0.3779], ["N", 0.0, 0.8333, 0.3779], ["N", 1.0, 0.3333, 0.3779], ["H", 0.3333, 1.0, 0.3553], ["H", 0.1667, 0.1667, 0.3553], ["H", 0.3333, 0.5, 0.3553], ["H", 0.5, 0.8333, 0.3553], ["H", 0.6667, 0.6667, 0.3553], ["H", 0.6667, 0.1667, 0.3553], ["H", 0.8333, 0.5, 0.3553], ["H", 0.0, 0.8333, 0.3553], ["H", 1.0, 0.3333, 0.3553], ["Ga", 0.0035, 0.5019, 0.0004], ["Ga", 0.1709, 0.8308, 0.0013], ["Ga", 0.0016, 0.0006, 0.9992], ["Ga", 0.171, 0.3326, 0.0006], ["Ga", 0.3367, 0.665, 0.0005], ["Ga", 0.3378, 0.1659, 0.0001], ["Ga", 0.5012, 0.4987, 0.999], ["Ga", 0.6705, 0.8349, 0.9992], ["Ga", 0.5002, 0.9972, 0.997], ["Ga", 0.6673, 0.3339, 0.9992], ["Ga", 0.8332, 0.6665, 0.0093], ["Ga", 0.8336, 0.1637, 0.9981], ["N", 0.1688, 0.6649, 0.0153], ["N", 0.3354, 0.9987, 0.0142], ["N", 0.1689, 0.1645, 0.0138], ["N", 0.3365, 0.4979, 0.0145], ["N", 0.5046, 0.8351, 0.0138], ["N", 0.5026, 0.3347, 0.0142], ["N", 0.6656, 0.6656, 0.0148], ["N", 0.8372, 0.0007, 0.0145], ["N", 0.6671, 0.1663, 0.0126], ["N", 0.8338, 0.4988, 0.0145], ["N", 0.0027, 0.8337, 0.0141], ["N", 0.0019, 0.3322, 0.0136], ["Ga", 0.1672, 0.6661, 0.058], ["Ga", 0.3349, 0.0005, 0.0574], ["Ga", 0.1673, 0.1667, 0.0574], ["Ga", 0.3336, 0.4997, 0.0576], ["Ga", 0.5008, 0.8344, 0.0571], ["Ga", 0.5004, 0.3338, 0.0574], ["Ga", 0.6638, 0.6667, 0.0586], ["Ga", 0.8339, 0.0006, 0.0573], ["Ga", 0.6665, 0.1657, 0.0566], ["Ga", 0.8332, 0.4972, 0.0587], ["Ga", 0.0027, 0.8361, 0.0587], ["Ga", 0.0, 0.3323, 0.0571], ["N", 0.0, 0.5, 0.0718], ["N", 0.1667, 0.8333, 0.0718], ["N", 0.0, 0.0, 0.0718], ["N", 0.1667, 0.3333, 0.0718], ["N", 0.3333, 0.6667, 0.0718], ["N", 0.3333, 0.1667, 0.0718], ["N", 0.5, 0.5, 0.0718], ["N", 0.6667, 0.8333, 0.0718], ["N", 0.5, 0.0, 0.0718], ["N", 0.6667, 0.3333, 0.0718], ["N", 0.8333, 0.6667, 0.0718], ["N", 0.8333, 0.1667, 0.0718], ["Ga", 0.0, 0.5, 0.1153], ["Ga", 0.1667, 0.8333, 0.1153], ["Ga", 0.0, 0.0, 0.1153], ["Ga", 0.1667, 0.3333, 0.1153], ["Ga", 0.3333, 0.6667, 0.1153], ["Ga", 0.3333, 0.1667, 0.1153], ["Ga", 0.5, 0.5, 0.1153], ["Ga", 0.6667, 0.8333, 0.1153], ["Ga", 0.5, 0.0, 0.1153], ["Ga", 0.6667, 0.3333, 0.1153], ["Ga", 0.8333, 0.6667, 0.1153], ["Ga", 0.8333, 0.1667, 0.1153], ["N", 0.1667, 0.6667, 0.1295], ["N", 0.3333, 1.0, 0.1295], ["N", 0.1667, 0.1667, 0.1295], ["N", 0.3333, 0.5, 0.1295], ["N", 0.5, 0.8333, 0.1295], ["N", 0.5, 0.3333, 0.1295], ["N", 0.6667, 0.6667, 0.1295], ["N", 0.8333, 1.0, 0.1295], ["N", 0.6667, 0.1667, 0.1295], ["N", 0.8333, 0.5, 0.1295], ["N", 0.0, 0.8333, 0.1295], ["N", 1.0, 0.3333, 0.1295], ["Ga", 0.1667, 0.6667, 0.1729], ["Ga", 0.3333, 1.0, 0.1729], ["Ga", 0.1667, 0.1667, 0.1729], ["Ga", 0.3333, 0.5, 0.1729], ["Ga", 0.5, 0.8333, 0.1729], ["Ga", 0.5, 0.3333, 0.1729], ["Ga", 0.6667, 0.6667, 0.1729], ["Ga", 0.8333, 1.0, 0.1729], ["Ga", 0.6667, 0.1667, 0.1729], ["Ga", 0.8333, 0.5, 0.1729], ["Ga", 0.0, 0.8333, 0.1729], ["Ga", 1.0, 0.3333, 0.1729], ["N", 0.0, 0.5, 0.1871], ["N", 0.1667, 0.8333, 0.1871], ["N", 0.0, 0.0, 0.1871], ["N", 0.1667, 0.3333, 0.1871], ["N", 0.3333, 0.6667, 0.1871], ["N", 0.3333, 0.1667, 0.1871], ["N", 0.5, 0.5, 0.1871], ["N", 0.6667, 0.8333, 0.1871], ["N", 0.5, 0.0, 0.1871], ["N", 0.6667, 0.3333, 0.1871], ["N", 0.8333, 0.6667, 0.1871], ["N", 0.8333, 0.1667, 0.1871], ["Ga", 0.0, 0.5, 0.2306], ["Ga", 0.1667, 0.8333, 0.2306], ["Ga", 0.0, 0.0, 0.2306], ["Ga", 0.1667, 0.3333, 0.2306], ["Ga", 0.3333, 0.6667, 0.2306], ["Ga", 0.3333, 0.1667, 0.2306], ["Ga", 0.5, 0.5, 0.2306], ["Ga", 0.6667, 0.8333, 0.2306], ["Ga", 0.5, 0.0, 0.2306], ["Ga", 0.6667, 0.3333, 0.2306], ["Ga", 0.8333, 0.6667, 0.2306], ["Ga", 0.8333, 0.1667, 0.2306], ["N", 0.1667, 0.6667, 0.2448], ["N", 0.3333, 1.0, 0.2448], ["N", 0.1667, 0.1667, 0.2448], ["N", 0.3333, 0.5, 0.2448], ["N", 0.5, 0.8333, 0.2448], ["N", 0.5, 0.3333, 0.2448], ["N", 0.6667, 0.6667, 0.2448], ["N", 0.8333, 1.0, 0.2448], ["N", 0.6667, 0.1667, 0.2448], ["N", 0.8333, 0.5, 0.2448], ["N", 0.0, 0.8333, 0.2448], ["N", 1.0, 0.3333, 0.2448], ["H", 0.3333, 1.0, 0.2674], ["H", 0.1667, 0.1667, 0.2674], ["H", 0.3333, 0.5, 0.2674], ["H", 0.5, 0.8333, 0.2674], ["H", 0.6667, 0.6667, 0.2674], ["H", 0.6667, 0.1667, 0.2674], ["H", 0.8333, 0.5, 0.2674], ["H", 0.0, 0.8333, 0.2674], ["H", 1.0, 0.3333, 0.2674], ["O", 0.3733, 0.8911, 0.8912], ["Zr", 0.6542, 0.885, 0.8074], ["Zr", 0.9858, 0.4969, 0.8145], ["Zr", 0.9215, 0.4332, 0.7439], ["Zr", 0.2879, 0.9813, 0.6867], ["O", 0.1779, 0.8114, 0.6609], ["O", 0.0957, 0.5288, 0.7755], ["O", 0.2434, 0.8385, 0.8402], ["O", 0.4074, 0.1929, 0.9028], ["O", 0.4058, 0.6629, 0.7806], ["O", 0.6039, 0.0176, 0.7212], ["Zr", 0.6784, 0.5083, 0.6924], ["O", 0.6596, 0.35, 0.9577], ["N", 0.7499, 0.9361, 0.8881], ["Zr", 0.4445, 0.0044, 0.754], ["Sc", 0.3999, 0.2811, 0.8098], ["Zr", 0.0583, 0.1687, 0.8012], ["N", 0.193, 0.5212, 0.8395], ["O", 0.3159, 0.1412, 0.6641], ["Zr", 0.1149, 0.8636, 0.809], ["O", 0.2595, 0.3315, 0.7953], ["O", 0.1076, 0.7585, 0.8984], ["O", 0.845, 0.5281, 0.7176], ["O", 0.9832, 0.4887, 0.9602], ["N", 0.0545, 0.9106, 0.852], ["Zr", 0.7929, 0.0763, 0.7461], ["N", 0.9296, 0.0372, 0.7222], ["O", 0.5195, 0.519, 0.9579], ["N", 0.9597, 0.3272, 0.8962], ["O", 0.1731, 0.3519, 0.6673], ["N", 0.4744, 0.9921, 0.9547], ["Zr", 0.6739, 0.2263, 0.8067], ["N", 0.4152, 0.6532, 0.722], ["Zr", 0.1136, 0.0414, 0.737], ["O", 0.3279, 0.0758, 0.7307], ["N", 0.8572, 0.2562, 0.7188], ["O", 0.6787, 0.8656, 0.7609], ["O", 0.3522, 0.159, 0.8467], ["O", 0.6672, 0.8439, 0.6688], ["O", 0.8532, 0.299, 0.833], ["Zr", 0.5408, 0.1765, 0.9325], ["O", 0.1614, 0.809, 0.9602], ["Zr", 0.3563, 0.4941, 0.6893], ["Zr", 0.1955, 0.6692, 0.8699], ["Zr", 0.5728, 0.6522, 0.7513], ["N", 0.8036, 0.409, 0.7838], ["N", 0.5251, 0.7533, 0.8444], ["O", 0.0155, 0.9935, 0.9575], ["Zr", 0.675, 0.1932, 0.6893], ["N", 0.081, 0.2018, 0.8454], ["N", 0.8337, 0.7229, 0.9102], ["Zr", 0.2138, 0.1834, 0.93], ["Zr", 0.0046, 0.3437, 0.9402], ["O", 0.0029, 0.5142, 0.6621], ["O", 0.4688, 0.177, 0.7802], ["Zr", 0.8738, 0.86, 0.6909], ["N", 0.9767, 0.0342, 0.6633], ["N", 0.0656, 0.8768, 0.708], ["O", 0.4285, 0.4378, 0.8423], ["O", 0.6224, 0.0494, 0.7793], ["Zr", 0.8368, 0.9929, 0.933], ["Zr", 0.6417, 0.7187, 0.8795], ["Sc", 0.03, 0.8299, 0.9321], ["Zr", 0.4367, 0.2925, 0.7412], ["N", 0.8406, 0.6701, 0.6675], ["N", 0.9439, 0.6717, 0.8112], ["O", 0.1764, 0.3296, 0.9581], ["O", 0.8211, 0.1789, 0.6622], ["O", 0.5093, 0.5024, 0.6637], ["N", 0.4934, 0.007, 0.6684], ["O", 0.7272, 0.631, 0.851], ["Zr", 0.4974, 0.8356, 0.69], ["O", 0.4972, 0.7403, 0.9069], ["O", 0.3407, 0.8505, 0.7191], ["N", 0.9718, 0.5471, 0.8613], ["N", 0.6199, 0.3508, 0.8333], ["O", 0.7123, 0.841, 0.9601], ["O", 0.537, 0.4456, 0.7752], ["Zr", 0.1366, 0.3564, 0.8736], ["O", 0.5423, 0.5253, 0.9007], ["O", 0.6187, 0.037, 0.8353], ["O", 0.6471, 0.6828, 0.7977], ["O", 0.2874, 0.848, 0.7761], ["Zr", 0.3216, 0.8073, 0.9362], ["N", 0.1084, 0.0205, 0.7833], ["Zr", 0.3798, 0.5679, 0.8201], ["O", 0.2805, 0.3571, 0.9036], ["Zr", 0.0175, 0.6597, 0.6882], ["O", 0.641, 0.143, 0.8962], ["O", 0.8457, 0.9781, 0.8214], ["O", 0.241, 0.2537, 0.7262], ["Zr", 0.5753, 0.9519, 0.8751], ["O", 0.4988, 0.4713, 0.7185], ["Zr", 0.2674, 0.6762, 0.7493], ["Zr", 0.9867, 0.1922, 0.6863], ["O", 0.3532, 0.1791, 0.9593], ["O", 0.5879, 0.2847, 0.718], ["Zr", 0.7197, 0.5472, 0.8074], ["O", 0.9228, 0.2046, 0.7779], ["N", 0.3396, 0.6622, 0.9594], ["O", 0.102, 0.5827, 0.7208], ["O", 0.6748, 0.3507, 0.6638], ["Sc", 0.9462, 0.0207, 0.8638], ["Zr", 0.3889, 0.5581, 0.9287], ["Zr", 0.2549, 0.987, 0.8727], ["O", 0.0227, 0.1254, 0.9079], ["Sc", 0.6817, 0.5301, 0.9305], ["O", 0.3619, 0.6601, 0.6645], ["Zr", 0.8119, 0.3399, 0.875], ["Zr", 0.507, 0.3522, 0.8715], ["N", 0.8457, 0.1593, 0.9561], ["Zr", 0.9261, 0.704, 0.868], ["O", 0.7227, 0.7011, 0.7199], ["O", 0.2207, 0.5672, 0.9045], ["O", 0.6855, 0.4008, 0.8984], ["O", 0.1676, 0.9997, 0.9112]]}, "structure_after_r2scan": {"lattice_angstrom": [[9.567, 5.524, 0.0], [-9.567, 5.524, 0.0], [0.0, 0.0, 45.06]], "sites_fractional": [["Ga", 0.9981, 0.4997, 0.6221], ["Ga", 0.1651, 0.8301, 0.62], ["Ga", 0.9969, 0.0047, 0.6234], ["Ga", 0.165, 0.3339, 0.6233], ["Ga", 0.3332, 0.6665, 0.6227], ["Ga", 0.3295, 0.165, 0.623], ["Ga", 0.5013, 0.5014, 0.6219], ["Ga", 0.6656, 0.8361, 0.6256], ["Ga", 0.4957, 0.0017, 0.6251], ["Ga", 0.6672, 0.3377, 0.6219], ["Ga", 0.8341, 0.6677, 0.625], ["Ga", 0.8276, 0.165, 0.6208], ["N", 0.1677, 0.664, 0.6075], ["N", 0.3317, 0.9998, 0.6081], ["N", 0.1658, 0.1695, 0.6087], ["N", 0.3321, 0.499, 0.6089], ["N", 0.4996, 0.8356, 0.6098], ["N", 0.4972, 0.3326, 0.6087], ["N", 0.6677, 0.6706, 0.6097], ["N", 0.8269, 0.9983, 0.6079], ["N", 0.6614, 0.1675, 0.6085], ["N", 0.8329, 0.5031, 0.6079], ["N", 0.9986, 0.836, 0.6091], ["N", 0.9987, 0.3322, 0.6087], ["Ga", 0.1672, 0.6661, 0.5647], ["Ga", 0.3341, 0.0004, 0.5651], ["Ga", 0.1665, 0.167, 0.5654], ["Ga", 0.3329, 0.4997, 0.5653], ["Ga", 0.5008, 0.8344, 0.5661], ["Ga", 0.4994, 0.3329, 0.5653], ["Ga", 0.6677, 0.6683, 0.5659], ["Ga", 0.8319, 0.9989, 0.5651], ["Ga", 0.6652, 0.1663, 0.5652], ["Ga", 0.8333, 0.501, 0.5651], ["Ga", 0.999, 0.8336, 0.5656], ["Ga", 0.0003, 0.3333, 0.5652], ["N", 0.0, 0.5, 0.5508], ["N", 0.1667, 0.8333, 0.5508], ["N", 0.0, 0.0, 0.5508], ["N", 0.1667, 0.3333, 0.5508], ["N", 0.3333, 0.6667, 0.5508], ["N", 0.3333, 0.1667, 0.5508], ["N", 0.5, 0.5, 0.5508], ["N", 0.6667, 0.8333, 0.5508], ["N", 0.5, 0.0, 0.5508], ["N", 0.6667, 0.3333, 0.5508], ["N", 0.8333, 0.6667, 0.5508], ["N", 0.8333, 0.1667, 0.5508], ["Ga", 0.0, 0.5, 0.5074], ["Ga", 0.1667, 0.8333, 0.5074], ["Ga", 0.0, 0.0, 0.5074], ["Ga", 0.1667, 0.3333, 0.5074], ["Ga", 0.3333, 0.6667, 0.5074], ["Ga", 0.3333, 0.1667, 0.5074], ["Ga", 0.5, 0.5, 0.5074], ["Ga", 0.6667, 0.8333, 0.5074], ["Ga", 0.5, 0.0, 0.5074], ["Ga", 0.6667, 0.3333, 0.5074], ["Ga", 0.8333, 0.6667, 0.5074], ["Ga", 0.8333, 0.1667, 0.5074], ["N", 0.1667, 0.6667, 0.4932], ["N", 0.3333, 1.0, 0.4932], ["N", 0.1667, 0.1667, 0.4932], ["N", 0.3333, 0.5, 0.4932], ["N", 0.5, 0.8333, 0.4932], ["N", 0.5, 0.3333, 0.4932], ["N", 0.6667, 0.6667, 0.4932], ["N", 0.8333, 1.0, 0.4932], ["N", 0.6667, 0.1667, 0.4932], ["N", 0.8333, 0.5, 0.4932], ["N", 0.0, 0.8333, 0.4932], ["N", 1.0, 0.3333, 0.4932], ["Ga", 0.1667, 0.6667, 0.4498], ["Ga", 0.3333, 1.0, 0.4498], ["Ga", 0.1667, 0.1667, 0.4498], ["Ga", 0.3333, 0.5, 0.4498], ["Ga", 0.5, 0.8333, 0.4498], ["Ga", 0.5, 0.3333, 0.4498], ["Ga", 0.6667, 0.6667, 0.4498], ["Ga", 0.8333, 1.0, 0.4498], ["Ga", 0.6667, 0.1667, 0.4498], ["Ga", 0.8333, 0.5, 0.4498], ["Ga", 0.0, 0.8333, 0.4498], ["Ga", 1.0, 0.3333, 0.4498], ["N", 0.0, 0.5, 0.4356], ["N", 0.1667, 0.8333, 0.4356], ["N", 0.0, 0.0, 0.4356], ["N", 0.1667, 0.3333, 0.4356], ["N", 0.3333, 0.6667, 0.4356], ["N", 0.3333, 0.1667, 0.4356], ["N", 0.5, 0.5, 0.4356], ["N", 0.6667, 0.8333, 0.4356], ["N", 0.5, 0.0, 0.4356], ["N", 0.6667, 0.3333, 0.4356], ["N", 0.8333, 0.6667, 0.4356], ["N", 0.8333, 0.1667, 0.4356], ["Ga", 0.0, 0.5, 0.3921], ["Ga", 0.1667, 0.8333, 0.3921], ["Ga", 0.0, 0.0, 0.3921], ["Ga", 0.1667, 0.3333, 0.3921], ["Ga", 0.3333, 0.6667, 0.3921], ["Ga", 0.3333, 0.1667, 0.3921], ["Ga", 0.5, 0.5, 0.3921], ["Ga", 0.6667, 0.8333, 0.3921], ["Ga", 0.5, 0.0, 0.3921], ["Ga", 0.6667, 0.3333, 0.3921], ["Ga", 0.8333, 0.6667, 0.3921], ["Ga", 0.8333, 0.1667, 0.3921], ["N", 0.1667, 0.6667, 0.3779], ["N", 0.3333, 1.0, 0.3779], ["N", 0.1667, 0.1667, 0.3779], ["N", 0.3333, 0.5, 0.3779], ["N", 0.5, 0.8333, 0.3779], ["N", 0.5, 0.3333, 0.3779], ["N", 0.6667, 0.6667, 0.3779], ["N", 0.8333, 1.0, 0.3779], ["N", 0.6667, 0.1667, 0.3779], ["N", 0.8333, 0.5, 0.3779], ["N", 0.0, 0.8333, 0.3779], ["N", 1.0, 0.3333, 0.3779], ["H", 0.3333, 1.0, 0.3553], ["H", 0.1667, 0.1667, 0.3553], ["H", 0.3333, 0.5, 0.3553], ["H", 0.5, 0.8333, 0.3553], ["H", 0.6667, 0.6667, 0.3553], ["H", 0.6667, 0.1667, 0.3553], ["H", 0.8333, 0.5, 0.3553], ["H", 0.0, 0.8333, 0.3553], ["H", 1.0, 0.3333, 0.3553], ["Ga", 0.0032, 0.5012, 0.9996], ["Ga", 0.1722, 0.8313, 0.0002], ["Ga", 0.0005, 0.0006, 0.9988], ["Ga", 0.172, 0.3349, 0.9993], ["Ga", 0.3358, 0.665, 0.0003], ["Ga", 0.3371, 0.166, 0.9999], ["Ga", 0.4999, 0.4986, 0.999], ["Ga", 0.6696, 0.835, 0.9989], ["Ga", 0.5011, 0.9982, 0.9974], ["Ga", 0.6664, 0.3334, 0.999], ["Ga", 0.8335, 0.6666, 0.0086], ["Ga", 0.8324, 0.1631, 0.998], ["N", 0.1678, 0.6652, 0.015], ["N", 0.3352, 0.9991, 0.0141], ["N", 0.1684, 0.1657, 0.0132], ["N", 0.336, 0.4982, 0.0146], ["N", 0.5041, 0.835, 0.0139], ["N", 0.5018, 0.3345, 0.0142], ["N", 0.6657, 0.6659, 0.0144], ["N", 0.8366, 0.9998, 0.0144], ["N", 0.6671, 0.1671, 0.013], ["N", 0.8336, 0.4985, 0.0143], ["N", 0.0036, 0.8341, 0.0135], ["N", 0.0025, 0.3321, 0.0134], ["Ga", 0.167, 0.6662, 0.0577], ["Ga", 0.3347, 0.0004, 0.0572], ["Ga", 0.1671, 0.1671, 0.0569], ["Ga", 0.3332, 0.4995, 0.0575], ["Ga", 0.5006, 0.8344, 0.057], ["Ga", 0.5002, 0.3336, 0.0572], ["Ga", 0.6638, 0.6667, 0.0583], ["Ga", 0.8337, 0.0005, 0.0572], ["Ga", 0.6664, 0.1659, 0.0566], ["Ga", 0.8332, 0.4972, 0.0583], ["Ga", 0.0029, 0.8361, 0.0582], ["Ga", 0.0004, 0.3324, 0.0568], ["N", 0.0, 0.5, 0.0718], ["N", 0.1667, 0.8333, 0.0718], ["N", 0.0, 0.0, 0.0718], ["N", 0.1667, 0.3333, 0.0718], ["N", 0.3333, 0.6667, 0.0718], ["N", 0.3333, 0.1667, 0.0718], ["N", 0.5, 0.5, 0.0718], ["N", 0.6667, 0.8333, 0.0718], ["N", 0.5, 0.0, 0.0718], ["N", 0.6667, 0.3333, 0.0718], ["N", 0.8333, 0.6667, 0.0718], ["N", 0.8333, 0.1667, 0.0718], ["Ga", 0.0, 0.5, 0.1153], ["Ga", 0.1667, 0.8333, 0.1153], ["Ga", 0.0, 0.0, 0.1153], ["Ga", 0.1667, 0.3333, 0.1153], ["Ga", 0.3333, 0.6667, 0.1153], ["Ga", 0.3333, 0.1667, 0.1153], ["Ga", 0.5, 0.5, 0.1153], ["Ga", 0.6667, 0.8333, 0.1153], ["Ga", 0.5, 0.0, 0.1153], ["Ga", 0.6667, 0.3333, 0.1153], ["Ga", 0.8333, 0.6667, 0.1153], ["Ga", 0.8333, 0.1667, 0.1153], ["N", 0.1667, 0.6667, 0.1295], ["N", 0.3333, 1.0, 0.1295], ["N", 0.1667, 0.1667, 0.1295], ["N", 0.3333, 0.5, 0.1295], ["N", 0.5, 0.8333, 0.1295], ["N", 0.5, 0.3333, 0.1295], ["N", 0.6667, 0.6667, 0.1295], ["N", 0.8333, 1.0, 0.1295], ["N", 0.6667, 0.1667, 0.1295], ["N", 0.8333, 0.5, 0.1295], ["N", 0.0, 0.8333, 0.1295], ["N", 1.0, 0.3333, 0.1295], ["Ga", 0.1667, 0.6667, 0.1729], ["Ga", 0.3333, 1.0, 0.1729], ["Ga", 0.1667, 0.1667, 0.1729], ["Ga", 0.3333, 0.5, 0.1729], ["Ga", 0.5, 0.8333, 0.1729], ["Ga", 0.5, 0.3333, 0.1729], ["Ga", 0.6667, 0.6667, 0.1729], ["Ga", 0.8333, 1.0, 0.1729], ["Ga", 0.6667, 0.1667, 0.1729], ["Ga", 0.8333, 0.5, 0.1729], ["Ga", 0.0, 0.8333, 0.1729], ["Ga", 1.0, 0.3333, 0.1729], ["N", 0.0, 0.5, 0.1871], ["N", 0.1667, 0.8333, 0.1871], ["N", 0.0, 0.0, 0.1871], ["N", 0.1667, 0.3333, 0.1871], ["N", 0.3333, 0.6667, 0.1871], ["N", 0.3333, 0.1667, 0.1871], ["N", 0.5, 0.5, 0.1871], ["N", 0.6667, 0.8333, 0.1871], ["N", 0.5, 0.0, 0.1871], ["N", 0.6667, 0.3333, 0.1871], ["N", 0.8333, 0.6667, 0.1871], ["N", 0.8333, 0.1667, 0.1871], ["Ga", 0.0, 0.5, 0.2306], ["Ga", 0.1667, 0.8333, 0.2306], ["Ga", 0.0, 0.0, 0.2306], ["Ga", 0.1667, 0.3333, 0.2306], ["Ga", 0.3333, 0.6667, 0.2306], ["Ga", 0.3333, 0.1667, 0.2306], ["Ga", 0.5, 0.5, 0.2306], ["Ga", 0.6667, 0.8333, 0.2306], ["Ga", 0.5, 0.0, 0.2306], ["Ga", 0.6667, 0.3333, 0.2306], ["Ga", 0.8333, 0.6667, 0.2306], ["Ga", 0.8333, 0.1667, 0.2306], ["N", 0.1667, 0.6667, 0.2448], ["N", 0.3333, 1.0, 0.2448], ["N", 0.1667, 0.1667, 0.2448], ["N", 0.3333, 0.5, 0.2448], ["N", 0.5, 0.8333, 0.2448], ["N", 0.5, 0.3333, 0.2448], ["N", 0.6667, 0.6667, 0.2448], ["N", 0.8333, 1.0, 0.2448], ["N", 0.6667, 0.1667, 0.2448], ["N", 0.8333, 0.5, 0.2448], ["N", 0.0, 0.8333, 0.2448], ["N", 1.0, 0.3333, 0.2448], ["H", 0.3333, 1.0, 0.2674], ["H", 0.1667, 0.1667, 0.2674], ["H", 0.3333, 0.5, 0.2674], ["H", 0.5, 0.8333, 0.2674], ["H", 0.6667, 0.6667, 0.2674], ["H", 0.6667, 0.1667, 0.2674], ["H", 0.8333, 0.5, 0.2674], ["H", 0.0, 0.8333, 0.2674], ["H", 1.0, 0.3333, 0.2674], ["O", 0.3588, 0.8815, 0.8904], ["Zr", 0.6245, 0.8702, 0.8053], ["Zr", 0.9706, 0.4882, 0.8148], ["Zr", 0.9125, 0.4239, 0.7449], ["Zr", 0.2812, 0.9769, 0.6866], ["O", 0.1704, 0.8085, 0.6608], ["O", 0.0869, 0.5239, 0.7764], ["O", 0.2199, 0.822, 0.8404], ["O", 0.3822, 0.1629, 0.9029], ["O", 0.4001, 0.6645, 0.7814], ["O", 0.5946, 0.018, 0.7211], ["Zr", 0.6703, 0.5028, 0.693], ["O", 0.6544, 0.3455, 0.9578], ["N", 0.74, 0.9253, 0.8873], ["Zr", 0.4329, 0.9996, 0.754], ["Sc", 0.3872, 0.2745, 0.8101], ["Zr", 0.0499, 0.1732, 0.7997], ["N", 0.1678, 0.5063, 0.8404], ["O", 0.3076, 0.1344, 0.6633], ["Zr", 0.0967, 0.8541, 0.8088], ["O", 0.2496, 0.3397, 0.7964], ["O", 0.0988, 0.7599, 0.8973], ["O", 0.8375, 0.521, 0.7176], ["O", 0.9831, 0.4856, 0.9597], ["N", 0.0336, 0.8985, 0.8503], ["Zr", 0.7825, 0.0726, 0.7463], ["N", 0.9197, 0.0315, 0.7223], ["O", 0.5102, 0.513, 0.9581], ["N", 0.9355, 0.3228, 0.8961], ["O", 0.1666, 0.3467, 0.6667], ["N", 0.4803, 0.9937, 0.9552], ["Zr", 0.6555, 0.2203, 0.8069], ["N", 0.4039, 0.6471, 0.7219], ["Zr", 0.1042, 0.0375, 0.7372], ["O", 0.3204, 0.0726, 0.7299], ["N", 0.847, 0.2494, 0.7181], ["O", 0.6592, 0.8588, 0.7584], ["O", 0.3274, 0.1491, 0.8468], ["O", 0.6596, 0.8411, 0.6684], ["O", 0.832, 0.2911, 0.8334], ["Zr", 0.5319, 0.1736, 0.9325], ["O", 0.1704, 0.8156, 0.959], ["Zr", 0.3493, 0.4913, 0.6889], ["Zr", 0.179, 0.6556, 0.8708], ["Zr", 0.5629, 0.6458, 0.751], ["N", 0.7884, 0.3992, 0.7837], ["N", 0.5055, 0.7428, 0.8436], ["O", 0.0108, 0.9911, 0.9571], ["Zr", 0.6686, 0.1912, 0.689], ["N", 0.0548, 0.1892, 0.8445], ["N", 0.8291, 0.7053, 0.913], ["Zr", 0.2063, 0.1756, 0.9294], ["Zr", 0.9961, 0.3351, 0.939], ["O", 0.0006, 0.5144, 0.6619], ["O", 0.4554, 0.1719, 0.7799], ["Zr", 0.8663, 0.8542, 0.6911], ["N", 0.9693, 0.0292, 0.6634], ["N", 0.0585, 0.8716, 0.7081], ["O", 0.4168, 0.4364, 0.8422], ["O", 0.6105, 0.044, 0.7792], ["Zr", 0.8329, 0.9921, 0.9327], ["Zr", 0.6147, 0.708, 0.8774], ["Sc", 0.0243, 0.8239, 0.9324], ["Zr", 0.4283, 0.289, 0.741], ["N", 0.8358, 0.6668, 0.6676], ["N", 0.9293, 0.6612, 0.8087], ["O", 0.1851, 0.3389, 0.9568], ["O", 0.8162, 0.1769, 0.6619], ["O", 0.5032, 0.4988, 0.6634], ["N", 0.488, 0.0028, 0.668], ["O", 0.7202, 0.6387, 0.8506], ["Zr", 0.492, 0.8328, 0.6908], ["O", 0.4749, 0.7341, 0.9072], ["O", 0.3321, 0.8453, 0.7189], ["N", 0.9552, 0.5421, 0.8611], ["N", 0.5964, 0.3435, 0.8334], ["O", 0.7061, 0.8439, 0.9595], ["O", 0.5232, 0.4401, 0.7751], ["Zr", 0.1117, 0.3327, 0.8758], ["O", 0.5302, 0.5239, 0.9008], ["O", 0.5976, 0.0266, 0.8349], ["O", 0.6462, 0.6846, 0.7956], ["O", 0.2755, 0.8433, 0.7755], ["Zr", 0.3352, 0.8105, 0.9364], ["N", 0.1015, 0.0243, 0.7835], ["Zr", 0.3474, 0.5472, 0.8192], ["O", 0.2828, 0.338, 0.8994], ["Zr", 0.0108, 0.6551, 0.6891], ["O", 0.6265, 0.1328, 0.896], ["O", 0.8235, 0.9735, 0.8161], ["O", 0.2304, 0.2491, 0.7266], ["Zr", 0.5616, 0.9462, 0.8746], ["O", 0.489, 0.4664, 0.718], ["Zr", 0.2565, 0.6714, 0.7497], ["Zr", 0.9797, 0.1875, 0.6866], ["O", 0.3478, 0.1736, 0.959], ["O", 0.5798, 0.2852, 0.7169], ["Zr", 0.7062, 0.5447, 0.8076], ["O", 0.9199, 0.2145, 0.7757], ["N", 0.337, 0.6582, 0.9595], ["O", 0.0929, 0.5733, 0.7213], ["O", 0.6697, 0.3485, 0.6632], ["Sc", 0.913, 0.997, 0.8562], ["Zr", 0.3743, 0.5445, 0.9288], ["Zr", 0.2337, 0.9743, 0.8729], ["O", 0.0235, 0.1648, 0.9126], ["Sc", 0.6691, 0.5224, 0.9305], ["O", 0.3593, 0.659, 0.6641], ["Zr", 0.7906, 0.3343, 0.8749], ["Zr", 0.4736, 0.3365, 0.8729], ["N", 0.8393, 0.1543, 0.9565], ["Zr", 0.9115, 0.6976, 0.8697], ["O", 0.7131, 0.6939, 0.7192], ["O", 0.2022, 0.5367, 0.9042], ["O", 0.6518, 0.3802, 0.8989], ["O", 0.1213, 0.994, 0.9069]]}, "definitions": "The barrier for holes is the channel's valence edge less the insulator's, and that for electrons is the insulator's conduction edge less the channel's. By our own rule, the glass's valence edge passes over one filled level for every 20 anions, which in oxides usually puts it 0.2 to 0.7 eV under the highest, and with nitrogen can put it further. Its conduction edge passes over up to as many empty levels that are spread over fewer than ten atoms.", "run_times": ["r²SCAN and HSE06 on the channel's crystal (4 atoms): 11 s on 16 vCPUs (Intel Xeon).", "melt, quench and vibrations of the glass with PET-MAD, 6 runs (105 atoms): 1,073 to 1,722 s each on 4 vCPUs (AMD EPYC, Intel Xeon).", "r²SCAN relaxation of the glass in the DFT code, 6 runs (105 atoms): 240 to 597 s each on 16 vCPUs (Intel Xeon).", "levels of the glass in the DFT code, once with HSE06 and twice with dielectric-dependent PBE0, 6 runs (105 atoms): 336 to 486 s each on 16 vCPUs (Intel Xeon).", "melt and quench of the insulator on the channel with PET-MAD, 10 runs (284 atoms): 805 to 1,243 s each on 16 vCPUs (AMD EPYC, Intel Xeon).", "r²SCAN relaxation of the stack in the DFT code, 10 runs (374 atoms): 379 to 1,194 s each on 16 vCPUs (Intel Xeon)."]}